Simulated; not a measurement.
{"material": "amorphous Ta₀.₈B₀.₂O₂.₃ on GaN", "family": "amorphous insulators on GaN and silicon carbide", "design": {"channel": "GaN", "host": "Ta", "guest": "B", "share": 0.2, "nitrogen": 0}, "what": "one periodic stack of amorphous Ta₀.₈B₀.₂O₂.₃ and GaN(0001), with two interfaces", "formula": "Ga120Ta24B6H18N120O78", "method": "Quenched from the melt with the learned potential PET-MAD, and partly relaxed in r²SCAN with the channel's inner planes held. The barriers use this stack's line-up, HSE06 edges for the channel, and dielectric-dependent PBE0 edges for the vibrating glass. The channel is two mirrored halves, whose backs are capped with hydrogen and face each other across a gap.", "check_against_measurements": {"summary": "Barriers for holes were compared with 18 photoemission values from three groups, mostly of simple oxides on GaN. A change of insulator within one group's values was 0.63 eV off, against 1.03 eV for predicting no change, but among the metal oxides alone it was hardly better than predicting no change. Barriers for electrons failed the same check (1.6 eV off, no better than no change), and oxynitrides, the interface's own dipole and the other properties are unchecked.", "properties": {"barrier for holes": {"bar": "missed, with an error in a change of 0.63 eV, where 0.5 was allowed and predicting no change gives 1.03", "least_change_taken_as_resolved": "0.65 eV"}}, "failed": {"barrier for electrons": "an error in a change of 1.63 eV, against a bar of 0.50 and 1.60 for predicting no change"}}, "known_limit": "Against 12 measured cases on GaN and SiC, ten of this method's conduction edges were within about 0.8 eV, as often high as low. MgO's was about 3 eV too low, and that of an oxide of Al and Ti 1.5 eV too high. So a change in the barrier for electrons between insulators was no better than predicting none.", "caveats": ["By our own rule, a cell is partly crystallised if its cations' strongest Bragg peak is over half a perfect crystal's. Glassy ones have 0.15 to 0.4 of it, and some lie between.", "The hybrid's gaps of these glasses can miss those of real films by about 2 eV either way. Silica's is 9.9 eV against a measured 8.9 (Afanas'ev and Stesmans, 2000), and MgO's barriers on GaN are 2.3 eV for holes and 0.1 for electrons, against a measured 1.2 and 2.8 (Supardan and colleagues, 2019)."], "against_photoemission": "This very pair wasn't compared. In the check's Ta₂O₅ on GaN, the insulator's conduction edge over the channel's valence edge is 0.78 eV above one group's measured value, and the barrier for holes is 0.44 eV above one group's measured value. This design may miss by another amount.", "quench_ps": 13.8, "partly_crystallised": false, "strongest_bragg_peak_of_the_cations": 0.268, "barriers_ev": {"electrons": 1.23, "holes": 1.464}, "r2scan_gap_at_one_k_point_ev": 2.235, "largest_force_left_ev_angstrom": 0.049, "structure_from_learned_potential": {"lattice_angstrom": [[9.567, 5.524, 0.0], [-9.567, 5.524, 0.0], [0.0, 0.0, 46.372]], "sites_fractional": [["Ga", 0.0013, 0.4974, 0.6034], ["Ga", 0.1797, 0.832, 0.6039], ["Ga", 0.0026, 0.9992, 0.6051], ["Ga", 0.1668, 0.3305, 0.604], ["Ga", 0.3335, 0.6656, 0.607], ["Ga", 0.333, 0.1643, 0.606], ["Ga", 0.5005, 0.5026, 0.6044], ["Ga", 0.6693, 0.8337, 0.6045], ["Ga", 0.5038, 0.0021, 0.6045], ["Ga", 0.6708, 0.3342, 0.6076], ["Ga", 0.8372, 0.6687, 0.6042], ["Ga", 0.8357, 0.1652, 0.6052], ["N", 0.1679, 0.6607, 0.5901], ["N", 0.3392, 0.0033, 0.5906], ["N", 0.1692, 0.1649, 0.5908], ["N", 0.3318, 0.499, 0.5909], ["N", 0.4994, 0.8314, 0.5918], ["N", 0.5028, 0.3335, 0.5933], ["N", 0.6704, 0.668, 0.5912], ["N", 0.8358, 0.999, 0.5906], ["N", 0.672, 0.1712, 0.5914], ["N", 0.8333, 0.4991, 0.5914], ["N", 0.0093, 0.8343, 0.5922], ["N", 0.9997, 0.3309, 0.5908], ["Ga", 0.1673, 0.6657, 0.5487], ["Ga", 0.3344, 0.0009, 0.5489], ["Ga", 0.1672, 0.1663, 0.5491], ["Ga", 0.3327, 0.5003, 0.5492], ["Ga", 0.4992, 0.8326, 0.5495], ["Ga", 0.5007, 0.333, 0.5501], ["Ga", 0.6671, 0.6671, 0.549], ["Ga", 0.8337, 0.0001, 0.549], ["Ga", 0.6678, 0.168, 0.5495], ["Ga", 0.8326, 0.4991, 0.5493], ["Ga", 0.0017, 0.8339, 0.5495], ["Ga", 0.9997, 0.3326, 0.5489], ["N", 0.0, 0.5, 0.5352], ["N", 0.1667, 0.8333, 0.5352], ["N", 0.0, 0.0, 0.5352], ["N", 0.1667, 0.3333, 0.5352], ["N", 0.3333, 0.6667, 0.5352], ["N", 0.3333, 0.1667, 0.5352], ["N", 0.5, 0.5, 0.5352], ["N", 0.6667, 0.8333, 0.5352], ["N", 0.5, 0.0, 0.5352], ["N", 0.6667, 0.3333, 0.5352], ["N", 0.8333, 0.6667, 0.5352], ["N", 0.8333, 0.1667, 0.5352], ["Ga", 0.0, 0.5, 0.493], ["Ga", 0.1667, 0.8333, 0.493], ["Ga", 0.0, 0.0, 0.493], ["Ga", 0.1667, 0.3333, 0.493], ["Ga", 0.3333, 0.6667, 0.493], ["Ga", 0.3333, 0.1667, 0.493], ["Ga", 0.5, 0.5, 0.493], ["Ga", 0.6667, 0.8333, 0.493], ["Ga", 0.5, 0.0, 0.493], ["Ga", 0.6667, 0.3333, 0.493], ["Ga", 0.8333, 0.6667, 0.493], ["Ga", 0.8333, 0.1667, 0.493], ["N", 0.1667, 0.6667, 0.4792], ["N", 0.3333, 1.0, 0.4792], ["N", 0.1667, 0.1667, 0.4792], ["N", 0.3333, 0.5, 0.4792], ["N", 0.5, 0.8333, 0.4792], ["N", 0.5, 0.3333, 0.4792], ["N", 0.6667, 0.6667, 0.4792], ["N", 0.8333, 1.0, 0.4792], ["N", 0.6667, 0.1667, 0.4792], ["N", 0.8333, 0.5, 0.4792], ["N", 0.0, 0.8333, 0.4792], ["N", 1.0, 0.3333, 0.4792], ["Ga", 0.1667, 0.6667, 0.437], ["Ga", 0.3333, 1.0, 0.437], ["Ga", 0.1667, 0.1667, 0.437], ["Ga", 0.3333, 0.5, 0.437], ["Ga", 0.5, 0.8333, 0.437], ["Ga", 0.5, 0.3333, 0.437], ["Ga", 0.6667, 0.6667, 0.437], ["Ga", 0.8333, 1.0, 0.437], ["Ga", 0.6667, 0.1667, 0.437], ["Ga", 0.8333, 0.5, 0.437], ["Ga", 0.0, 0.8333, 0.437], ["Ga", 1.0, 0.3333, 0.437], ["N", 0.0, 0.5, 0.4232], ["N", 0.1667, 0.8333, 0.4232], ["N", 0.0, 0.0, 0.4232], ["N", 0.1667, 0.3333, 0.4232], ["N", 0.3333, 0.6667, 0.4232], ["N", 0.3333, 0.1667, 0.4232], ["N", 0.5, 0.5, 0.4232], ["N", 0.6667, 0.8333, 0.4232], ["N", 0.5, 0.0, 0.4232], ["N", 0.6667, 0.3333, 0.4232], ["N", 0.8333, 0.6667, 0.4232], ["N", 0.8333, 0.1667, 0.4232], ["Ga", 0.0, 0.5, 0.381], ["Ga", 0.1667, 0.8333, 0.381], ["Ga", 0.0, 0.0, 0.381], ["Ga", 0.1667, 0.3333, 0.381], ["Ga", 0.3333, 0.6667, 0.381], ["Ga", 0.3333, 0.1667, 0.381], ["Ga", 0.5, 0.5, 0.381], ["Ga", 0.6667, 0.8333, 0.381], ["Ga", 0.5, 0.0, 0.381], ["Ga", 0.6667, 0.3333, 0.381], ["Ga", 0.8333, 0.6667, 0.381], ["Ga", 0.8333, 0.1667, 0.381], ["N", 0.1667, 0.6667, 0.3672], ["N", 0.3333, 1.0, 0.3672], ["N", 0.1667, 0.1667, 0.3672], ["N", 0.3333, 0.5, 0.3672], ["N", 0.5, 0.8333, 0.3672], ["N", 0.5, 0.3333, 0.3672], ["N", 0.6667, 0.6667, 0.3672], ["N", 0.8333, 1.0, 0.3672], ["N", 0.6667, 0.1667, 0.3672], ["N", 0.8333, 0.5, 0.3672], ["N", 0.0, 0.8333, 0.3672], ["N", 1.0, 0.3333, 0.3672], ["H", 0.3333, 1.0, 0.3452], ["H", 0.1667, 0.1667, 0.3452], ["H", 0.3333, 0.5, 0.3452], ["H", 0.5, 0.8333, 0.3452], ["H", 0.6667, 0.6667, 0.3452], ["H", 0.6667, 0.1667, 0.3452], ["H", 0.8333, 0.5, 0.3452], ["H", 0.0, 0.8333, 0.3452], ["H", 1.0, 0.3333, 0.3452], ["Ga", 0.9985, 0.5013, 0.0022], ["Ga", 0.1678, 0.8373, 0.0008], ["Ga", 0.0031, 0.003, 0.0006], ["Ga", 0.166, 0.3381, 0.0031], ["Ga", 0.3349, 0.6681, 0.9997], ["Ga", 0.3308, 0.1754, 0.9992], ["Ga", 0.5015, 0.5041, 0.0003], ["Ga", 0.6675, 0.8354, 0.0008], ["Ga", 0.5014, 0.0027, 0.9985], ["Ga", 0.6683, 0.3385, 0.9984], ["Ga", 0.8339, 0.6717, 0.0024], ["Ga", 0.8357, 0.1709, 0.0011], ["N", 0.1682, 0.6702, 0.0134], ["N", 0.3361, 0.0078, 0.0126], ["N", 0.1649, 0.1689, 0.0148], ["N", 0.3364, 0.5042, 0.0147], ["N", 0.5006, 0.8362, 0.0135], ["N", 0.4997, 0.3347, 0.0132], ["N", 0.6658, 0.6702, 0.015], ["N", 0.8361, 0.0028, 0.0142], ["N", 0.6672, 0.1709, 0.0125], ["N", 0.8322, 0.5029, 0.0148], ["N", 0.0019, 0.8376, 0.0145], ["N", 0.9985, 0.3356, 0.0156], ["Ga", 0.1673, 0.6673, 0.0559], ["Ga", 0.3346, 0.0018, 0.0552], ["Ga", 0.1666, 0.1664, 0.0565], ["Ga", 0.3347, 0.5013, 0.0563], ["Ga", 0.5002, 0.8338, 0.0556], ["Ga", 0.5001, 0.3333, 0.0555], ["Ga", 0.6661, 0.6671, 0.0564], ["Ga", 0.834, 0.0002, 0.0561], ["Ga", 0.6664, 0.1674, 0.0553], ["Ga", 0.8325, 0.4997, 0.0563], ["Ga", 0.0003, 0.8341, 0.0564], ["Ga", 0.9995, 0.3332, 0.0569], ["N", 0.0, 0.5, 0.0698], ["N", 0.1667, 0.8333, 0.0698], ["N", 0.0, 0.0, 0.0698], ["N", 0.1667, 0.3333, 0.0698], ["N", 0.3333, 0.6667, 0.0698], ["N", 0.3333, 0.1667, 0.0698], ["N", 0.5, 0.5, 0.0698], ["N", 0.6667, 0.8333, 0.0698], ["N", 0.5, 0.0, 0.0698], ["N", 0.6667, 0.3333, 0.0698], ["N", 0.8333, 0.6667, 0.0698], ["N", 0.8333, 0.1667, 0.0698], ["Ga", 0.0, 0.5, 0.112], ["Ga", 0.1667, 0.8333, 0.112], ["Ga", 0.0, 0.0, 0.112], ["Ga", 0.1667, 0.3333, 0.112], ["Ga", 0.3333, 0.6667, 0.112], ["Ga", 0.3333, 0.1667, 0.112], ["Ga", 0.5, 0.5, 0.112], ["Ga", 0.6667, 0.8333, 0.112], ["Ga", 0.5, 0.0, 0.112], ["Ga", 0.6667, 0.3333, 0.112], ["Ga", 0.8333, 0.6667, 0.112], ["Ga", 0.8333, 0.1667, 0.112], ["N", 0.1667, 0.6667, 0.1258], ["N", 0.3333, 1.0, 0.1258], ["N", 0.1667, 0.1667, 0.1258], ["N", 0.3333, 0.5, 0.1258], ["N", 0.5, 0.8333, 0.1258], ["N", 0.5, 0.3333, 0.1258], ["N", 0.6667, 0.6667, 0.1258], ["N", 0.8333, 1.0, 0.1258], ["N", 0.6667, 0.1667, 0.1258], ["N", 0.8333, 0.5, 0.1258], ["N", 0.0, 0.8333, 0.1258], ["N", 1.0, 0.3333, 0.1258], ["Ga", 0.1667, 0.6667, 0.168], ["Ga", 0.3333, 1.0, 0.168], ["Ga", 0.1667, 0.1667, 0.168], ["Ga", 0.3333, 0.5, 0.168], ["Ga", 0.5, 0.8333, 0.168], ["Ga", 0.5, 0.3333, 0.168], ["Ga", 0.6667, 0.6667, 0.168], ["Ga", 0.8333, 1.0, 0.168], ["Ga", 0.6667, 0.1667, 0.168], ["Ga", 0.8333, 0.5, 0.168], ["Ga", 0.0, 0.8333, 0.168], ["Ga", 1.0, 0.3333, 0.168], ["N", 0.0, 0.5, 0.1818], ["N", 0.1667, 0.8333, 0.1818], ["N", 0.0, 0.0, 0.1818], ["N", 0.1667, 0.3333, 0.1818], ["N", 0.3333, 0.6667, 0.1818], ["N", 0.3333, 0.1667, 0.1818], ["N", 0.5, 0.5, 0.1818], ["N", 0.6667, 0.8333, 0.1818], ["N", 0.5, 0.0, 0.1818], ["N", 0.6667, 0.3333, 0.1818], ["N", 0.8333, 0.6667, 0.1818], ["N", 0.8333, 0.1667, 0.1818], ["Ga", 0.0, 0.5, 0.224], ["Ga", 0.1667, 0.8333, 0.224], ["Ga", 0.0, 0.0, 0.224], ["Ga", 0.1667, 0.3333, 0.224], ["Ga", 0.3333, 0.6667, 0.224], ["Ga", 0.3333, 0.1667, 0.224], ["Ga", 0.5, 0.5, 0.224], ["Ga", 0.6667, 0.8333, 0.224], ["Ga", 0.5, 0.0, 0.224], ["Ga", 0.6667, 0.3333, 0.224], ["Ga", 0.8333, 0.6667, 0.224], ["Ga", 0.8333, 0.1667, 0.224], ["N", 0.1667, 0.6667, 0.2378], ["N", 0.3333, 1.0, 0.2378], ["N", 0.1667, 0.1667, 0.2378], ["N", 0.3333, 0.5, 0.2378], ["N", 0.5, 0.8333, 0.2378], ["N", 0.5, 0.3333, 0.2378], ["N", 0.6667, 0.6667, 0.2378], ["N", 0.8333, 1.0, 0.2378], ["N", 0.6667, 0.1667, 0.2378], ["N", 0.8333, 0.5, 0.2378], ["N", 0.0, 0.8333, 0.2378], ["N", 1.0, 0.3333, 0.2378], ["H", 0.3333, 1.0, 0.2598], ["H", 0.1667, 0.1667, 0.2598], ["H", 0.3333, 0.5, 0.2598], ["H", 0.5, 0.8333, 0.2598], ["H", 0.6667, 0.6667, 0.2598], ["H", 0.6667, 0.1667, 0.2598], ["H", 0.8333, 0.5, 0.2598], ["H", 0.0, 0.8333, 0.2598], ["H", 1.0, 0.3333, 0.2598], ["O", 0.2798, 0.223, 0.8488], ["O", 0.8523, 0.8185, 0.7721], ["Ta", 0.307, 0.1236, 0.6852], ["O", 0.5063, 0.9813, 0.9596], ["Ta", 0.8254, 0.946, 0.8474], ["O", 0.3419, 0.7561, 0.8286], ["O", 0.2838, 0.1909, 0.9596], ["O", 0.5935, 0.6141, 0.8022], ["O", 0.0034, 0.5085, 0.6435], ["O", 0.3855, 0.0602, 0.9292], ["O", 0.8397, 0.2892, 0.9063], ["Ta", 0.7825, 0.1146, 0.7309], ["O", 0.0933, 0.9228, 0.9031], ["O", 0.1295, 0.7824, 0.7996], ["Ta", 0.1543, 0.0547, 0.8692], ["O", 0.2307, 0.637, 0.7055], ["O", 0.4468, 0.1646, 0.7886], ["O", 0.6317, 0.3943, 0.7843], ["O", 0.0574, 0.32, 0.6958], ["Ta", 0.1968, 0.5481, 0.8441], ["O", 0.0097, 0.0105, 0.9577], ["O", 0.494, 0.8562, 0.687], ["Ta", 0.2797, 0.7318, 0.7918], ["O", 0.1498, 0.5454, 0.8031], ["O", 0.8265, 0.01, 0.758], ["O", 0.6813, 0.1601, 0.695], ["Ta", 0.6601, 0.9886, 0.666], ["O", 0.8226, 0.6777, 0.9632], ["O", 0.5962, 0.5827, 0.7484], ["Ta", 0.1987, 0.0104, 0.9362], ["O", 0.3411, 0.6181, 0.8738], ["B", 0.8345, 0.9295, 0.7783], ["Ta", 0.0475, 0.7661, 0.8345], ["Ta", 0.2207, 0.4656, 0.7095], ["O", 0.8935, 0.2838, 0.7424], ["O", 0.2087, 0.9426, 0.8494], ["Ta", 0.3006, 0.7895, 0.6757], ["O", 0.8231, 0.9531, 0.8077], ["Ta", 0.6905, 0.5309, 0.9417], ["O", 0.4569, 0.4557, 0.8587], ["Ta", 0.8437, 0.0073, 0.943], ["O", 0.2818, 0.4417, 0.7454], ["Ta", 0.9257, 0.2166, 0.8815], ["O", 0.1635, 0.8686, 0.962], ["O", 0.2613, 0.4211, 0.8328], ["B", 0.4018, 0.5534, 0.6571], ["O", 0.3528, 0.4811, 0.9158], ["O", 0.6934, 0.3482, 0.6485], ["O", 0.4822, 0.292, 0.6885], ["O", 0.8545, 0.673, 0.6439], ["Ta", 0.4434, 0.0732, 0.7538], ["B", 0.3329, 0.3642, 0.846], ["O", 0.8293, 0.0454, 0.6946], ["O", 0.3399, 0.1137, 0.7291], ["Ta", 0.4484, 0.5362, 0.7712], ["O", 0.3984, 0.3525, 0.7878], ["O", 0.2435, 0.1735, 0.9052], ["O", 0.1376, 0.5695, 0.9124], ["O", 0.3451, 0.6355, 0.6477], ["O", 0.0805, 0.6403, 0.8541], ["O", 0.554, 0.0368, 0.6428], ["Ta", 0.01, 0.1579, 0.6667], ["O", 0.5304, 0.508, 0.9614], ["O", 0.7013, 0.8562, 0.9613], ["O", 0.9755, 0.4735, 0.9636], ["O", 0.8423, 0.1496, 0.6454], ["O", 0.1363, 0.3006, 0.6429], ["Ta", 0.5336, 0.6232, 0.8815], ["O", 0.6712, 0.8566, 0.6439], ["O", 0.172, 0.3572, 0.9644], ["O", 0.6303, 0.3066, 0.7364], ["O", 0.013, 0.1103, 0.8624], ["B", 0.4281, 0.9665, 0.9364], ["O", 0.3336, 0.8888, 0.7644], ["O", 0.0607, 0.2567, 0.9132], ["O", 0.2683, 0.8157, 0.6373], ["B", 0.6976, 0.4061, 0.7563], ["O", 0.3286, 0.963, 0.6882], ["Ta", 0.3397, 0.6696, 0.9208], ["O", 0.4872, 0.5222, 0.643], ["O", 0.036, 0.3828, 0.8615], ["O", 0.8458, 0.1555, 0.9614], ["O", 0.6785, 0.3702, 0.9589], ["O", 0.4094, 0.6861, 0.7746], ["Ta", 0.7543, 0.6298, 0.784], ["O", 0.9622, 0.8808, 0.8514], ["O", 0.783, 0.0915, 0.8547], ["O", 0.6028, 0.0557, 0.7474], ["Ta", 0.9375, 0.5986, 0.6665], ["O", 0.3655, 0.4983, 0.685], ["O", 0.8271, 0.0115, 0.9035], ["Ta", 0.9532, 0.4662, 0.9247], ["O", 0.3124, 0.132, 0.6451], ["O", 0.8201, 0.4908, 0.6976], ["B", 0.4868, 0.3031, 0.7877], ["O", 0.8598, 0.6525, 0.8176], ["O", 0.8592, 0.5563, 0.9167], ["Ta", 0.2325, 0.3104, 0.9316], ["O", 0.6698, 0.775, 0.8586], ["O", 0.9926, 0.01, 0.6443], ["O", 0.1456, 0.133, 0.6916], ["O", 0.0956, 0.7404, 0.6822], ["O", 0.3739, 0.8529, 0.9184], ["O", 0.5325, 0.7398, 0.9115], ["Ta", 0.6626, 0.3172, 0.6882], ["O", 0.3337, 0.6588, 0.9603], ["O", 0.814, 0.5355, 0.7564], ["O", 0.6351, 0.566, 0.9042]]}, "structure_after_r2scan": {"lattice_angstrom": [[9.567, 5.524, 0.0], [-9.567, 5.524, 0.0], [0.0, 0.0, 46.372]], "sites_fractional": [["Ga", 0.9997, 0.4956, 0.6033], ["Ga", 0.1785, 0.8301, 0.6038], ["Ga", 0.0017, 0.9976, 0.6047], ["Ga", 0.1656, 0.3286, 0.6038], ["Ga", 0.3321, 0.664, 0.6069], ["Ga", 0.332, 0.1624, 0.6059], ["Ga", 0.4993, 0.5009, 0.6045], ["Ga", 0.6683, 0.8322, 0.6042], ["Ga", 0.503, 0.0002, 0.6042], ["Ga", 0.6692, 0.3319, 0.6074], ["Ga", 0.8363, 0.6668, 0.6042], ["Ga", 0.8346, 0.1632, 0.6051], ["N", 0.1667, 0.6588, 0.59], ["N", 0.3383, 0.0016, 0.5906], ["N", 0.1687, 0.1634, 0.5907], ["N", 0.3309, 0.4976, 0.591], ["N", 0.4983, 0.8294, 0.5916], ["N", 0.5015, 0.3319, 0.5933], ["N", 0.6695, 0.6662, 0.5912], ["N", 0.8349, 0.9975, 0.5904], ["N", 0.6712, 0.1696, 0.5913], ["N", 0.8319, 0.4972, 0.5913], ["N", 0.0083, 0.8325, 0.5921], ["N", 0.9987, 0.3294, 0.5908], ["Ga", 0.1672, 0.6654, 0.5486], ["Ga", 0.3343, 0.0008, 0.5489], ["Ga", 0.1672, 0.1662, 0.5491], ["Ga", 0.3326, 0.5002, 0.5492], ["Ga", 0.4991, 0.8324, 0.5495], ["Ga", 0.5004, 0.3328, 0.5501], ["Ga", 0.667, 0.6669, 0.5491], ["Ga", 0.8336, 0.0001, 0.5489], ["Ga", 0.6678, 0.1679, 0.5494], ["Ga", 0.8325, 0.499, 0.5493], ["Ga", 0.0016, 0.8337, 0.5494], ["Ga", 0.9996, 0.3326, 0.5489], ["N", 0.0, 0.5, 0.5352], ["N", 0.1667, 0.8333, 0.5352], ["N", 0.0, 0.0, 0.5352], ["N", 0.1667, 0.3333, 0.5352], ["N", 0.3333, 0.6667, 0.5352], ["N", 0.3333, 0.1667, 0.5352], ["N", 0.5, 0.5, 0.5352], ["N", 0.6667, 0.8333, 0.5352], ["N", 0.5, 0.0, 0.5352], ["N", 0.6667, 0.3333, 0.5352], ["N", 0.8333, 0.6667, 0.5352], ["N", 0.8333, 0.1667, 0.5352], ["Ga", 0.0, 0.5, 0.493], ["Ga", 0.1667, 0.8333, 0.493], ["Ga", 0.0, 0.0, 0.493], ["Ga", 0.1667, 0.3333, 0.493], ["Ga", 0.3333, 0.6667, 0.493], ["Ga", 0.3333, 0.1667, 0.493], ["Ga", 0.5, 0.5, 0.493], ["Ga", 0.6667, 0.8333, 0.493], ["Ga", 0.5, 0.0, 0.493], ["Ga", 0.6667, 0.3333, 0.493], ["Ga", 0.8333, 0.6667, 0.493], ["Ga", 0.8333, 0.1667, 0.493], ["N", 0.1667, 0.6667, 0.4792], ["N", 0.3333, 1.0, 0.4792], ["N", 0.1667, 0.1667, 0.4792], ["N", 0.3333, 0.5, 0.4792], ["N", 0.5, 0.8333, 0.4792], ["N", 0.5, 0.3333, 0.4792], ["N", 0.6667, 0.6667, 0.4792], ["N", 0.8333, 1.0, 0.4792], ["N", 0.6667, 0.1667, 0.4792], ["N", 0.8333, 0.5, 0.4792], ["N", 0.0, 0.8333, 0.4792], ["N", 1.0, 0.3333, 0.4792], ["Ga", 0.1667, 0.6667, 0.437], ["Ga", 0.3333, 1.0, 0.437], ["Ga", 0.1667, 0.1667, 0.437], ["Ga", 0.3333, 0.5, 0.437], ["Ga", 0.5, 0.8333, 0.437], ["Ga", 0.5, 0.3333, 0.437], ["Ga", 0.6667, 0.6667, 0.437], ["Ga", 0.8333, 1.0, 0.437], ["Ga", 0.6667, 0.1667, 0.437], ["Ga", 0.8333, 0.5, 0.437], ["Ga", 0.0, 0.8333, 0.437], ["Ga", 1.0, 0.3333, 0.437], ["N", 0.0, 0.5, 0.4232], ["N", 0.1667, 0.8333, 0.4232], ["N", 0.0, 0.0, 0.4232], ["N", 0.1667, 0.3333, 0.4232], ["N", 0.3333, 0.6667, 0.4232], ["N", 0.3333, 0.1667, 0.4232], ["N", 0.5, 0.5, 0.4232], ["N", 0.6667, 0.8333, 0.4232], ["N", 0.5, 0.0, 0.4232], ["N", 0.6667, 0.3333, 0.4232], ["N", 0.8333, 0.6667, 0.4232], ["N", 0.8333, 0.1667, 0.4232], ["Ga", 0.0, 0.5, 0.381], ["Ga", 0.1667, 0.8333, 0.381], ["Ga", 0.0, 0.0, 0.381], ["Ga", 0.1667, 0.3333, 0.381], ["Ga", 0.3333, 0.6667, 0.381], ["Ga", 0.3333, 0.1667, 0.381], ["Ga", 0.5, 0.5, 0.381], ["Ga", 0.6667, 0.8333, 0.381], ["Ga", 0.5, 0.0, 0.381], ["Ga", 0.6667, 0.3333, 0.381], ["Ga", 0.8333, 0.6667, 0.381], ["Ga", 0.8333, 0.1667, 0.381], ["N", 0.1667, 0.6667, 0.3672], ["N", 0.3333, 1.0, 0.3672], ["N", 0.1667, 0.1667, 0.3672], ["N", 0.3333, 0.5, 0.3672], ["N", 0.5, 0.8333, 0.3672], ["N", 0.5, 0.3333, 0.3672], ["N", 0.6667, 0.6667, 0.3672], ["N", 0.8333, 1.0, 0.3672], ["N", 0.6667, 0.1667, 0.3672], ["N", 0.8333, 0.5, 0.3672], ["N", 0.0, 0.8333, 0.3672], ["N", 1.0, 0.3333, 0.3672], ["H", 0.3333, 1.0, 0.3452], ["H", 0.1667, 0.1667, 0.3452], ["H", 0.3333, 0.5, 0.3452], ["H", 0.5, 0.8333, 0.3452], ["H", 0.6667, 0.6667, 0.3452], ["H", 0.6667, 0.1667, 0.3452], ["H", 0.8333, 0.5, 0.3452], ["H", 0.0, 0.8333, 0.3452], ["H", 1.0, 0.3333, 0.3452], ["Ga", 0.9968, 0.5002, 0.0019], ["Ga", 0.1649, 0.8345, 0.0007], ["Ga", 0.001, 0.0022, 0.0003], ["Ga", 0.1642, 0.3366, 0.0035], ["Ga", 0.3328, 0.6661, 0.9995], ["Ga", 0.328, 0.1721, 0.9986], ["Ga", 0.4998, 0.5028, 0.9999], ["Ga", 0.6661, 0.8351, 0.0004], ["Ga", 0.498, 0.0012, 0.9981], ["Ga", 0.6665, 0.3373, 0.9983], ["Ga", 0.8312, 0.6704, 0.0016], ["Ga", 0.8334, 0.1707, 0.0014], ["N", 0.1667, 0.6686, 0.0134], ["N", 0.3328, 0.0054, 0.0125], ["N", 0.1638, 0.1673, 0.0147], ["N", 0.3351, 0.503, 0.0146], ["N", 0.4985, 0.8353, 0.0131], ["N", 0.4974, 0.3329, 0.0128], ["N", 0.664, 0.6695, 0.0147], ["N", 0.8349, 0.0026, 0.0142], ["N", 0.664, 0.1692, 0.0125], ["N", 0.8305, 0.5023, 0.0144], ["N", 0.9992, 0.8362, 0.0142], ["N", 0.9971, 0.3352, 0.0157], ["Ga", 0.1671, 0.667, 0.0558], ["Ga", 0.334, 0.0016, 0.0552], ["Ga", 0.1665, 0.1661, 0.0564], ["Ga", 0.3347, 0.5012, 0.0563], ["Ga", 0.4999, 0.8337, 0.0554], ["Ga", 0.4996, 0.333, 0.0553], ["Ga", 0.666, 0.667, 0.0562], ["Ga", 0.8339, 0.0002, 0.0561], ["Ga", 0.6657, 0.1672, 0.0553], ["Ga", 0.8323, 0.4999, 0.0561], ["Ga", 0.9997, 0.8338, 0.0562], ["Ga", 0.9993, 0.3333, 0.057], ["N", 0.0, 0.5, 0.0698], ["N", 0.1667, 0.8333, 0.0698], ["N", 0.0, 0.0, 0.0698], ["N", 0.1667, 0.3333, 0.0698], ["N", 0.3333, 0.6667, 0.0698], ["N", 0.3333, 0.1667, 0.0698], ["N", 0.5, 0.5, 0.0698], ["N", 0.6667, 0.8333, 0.0698], ["N", 0.5, 0.0, 0.0698], ["N", 0.6667, 0.3333, 0.0698], ["N", 0.8333, 0.6667, 0.0698], ["N", 0.8333, 0.1667, 0.0698], ["Ga", 0.0, 0.5, 0.112], ["Ga", 0.1667, 0.8333, 0.112], ["Ga", 0.0, 0.0, 0.112], ["Ga", 0.1667, 0.3333, 0.112], ["Ga", 0.3333, 0.6667, 0.112], ["Ga", 0.3333, 0.1667, 0.112], ["Ga", 0.5, 0.5, 0.112], ["Ga", 0.6667, 0.8333, 0.112], ["Ga", 0.5, 0.0, 0.112], ["Ga", 0.6667, 0.3333, 0.112], ["Ga", 0.8333, 0.6667, 0.112], ["Ga", 0.8333, 0.1667, 0.112], ["N", 0.1667, 0.6667, 0.1258], ["N", 0.3333, 1.0, 0.1258], ["N", 0.1667, 0.1667, 0.1258], ["N", 0.3333, 0.5, 0.1258], ["N", 0.5, 0.8333, 0.1258], ["N", 0.5, 0.3333, 0.1258], ["N", 0.6667, 0.6667, 0.1258], ["N", 0.8333, 1.0, 0.1258], ["N", 0.6667, 0.1667, 0.1258], ["N", 0.8333, 0.5, 0.1258], ["N", 0.0, 0.8333, 0.1258], ["N", 1.0, 0.3333, 0.1258], ["Ga", 0.1667, 0.6667, 0.168], ["Ga", 0.3333, 1.0, 0.168], ["Ga", 0.1667, 0.1667, 0.168], ["Ga", 0.3333, 0.5, 0.168], ["Ga", 0.5, 0.8333, 0.168], ["Ga", 0.5, 0.3333, 0.168], ["Ga", 0.6667, 0.6667, 0.168], ["Ga", 0.8333, 1.0, 0.168], ["Ga", 0.6667, 0.1667, 0.168], ["Ga", 0.8333, 0.5, 0.168], ["Ga", 0.0, 0.8333, 0.168], ["Ga", 1.0, 0.3333, 0.168], ["N", 0.0, 0.5, 0.1818], ["N", 0.1667, 0.8333, 0.1818], ["N", 0.0, 0.0, 0.1818], ["N", 0.1667, 0.3333, 0.1818], ["N", 0.3333, 0.6667, 0.1818], ["N", 0.3333, 0.1667, 0.1818], ["N", 0.5, 0.5, 0.1818], ["N", 0.6667, 0.8333, 0.1818], ["N", 0.5, 0.0, 0.1818], ["N", 0.6667, 0.3333, 0.1818], ["N", 0.8333, 0.6667, 0.1818], ["N", 0.8333, 0.1667, 0.1818], ["Ga", 0.0, 0.5, 0.224], ["Ga", 0.1667, 0.8333, 0.224], ["Ga", 0.0, 0.0, 0.224], ["Ga", 0.1667, 0.3333, 0.224], ["Ga", 0.3333, 0.6667, 0.224], ["Ga", 0.3333, 0.1667, 0.224], ["Ga", 0.5, 0.5, 0.224], ["Ga", 0.6667, 0.8333, 0.224], ["Ga", 0.5, 0.0, 0.224], ["Ga", 0.6667, 0.3333, 0.224], ["Ga", 0.8333, 0.6667, 0.224], ["Ga", 0.8333, 0.1667, 0.224], ["N", 0.1667, 0.6667, 0.2378], ["N", 0.3333, 1.0, 0.2378], ["N", 0.1667, 0.1667, 0.2378], ["N", 0.3333, 0.5, 0.2378], ["N", 0.5, 0.8333, 0.2378], ["N", 0.5, 0.3333, 0.2378], ["N", 0.6667, 0.6667, 0.2378], ["N", 0.8333, 1.0, 0.2378], ["N", 0.6667, 0.1667, 0.2378], ["N", 0.8333, 0.5, 0.2378], ["N", 0.0, 0.8333, 0.2378], ["N", 1.0, 0.3333, 0.2378], ["H", 0.3333, 1.0, 0.2598], ["H", 0.1667, 0.1667, 0.2598], ["H", 0.3333, 0.5, 0.2598], ["H", 0.5, 0.8333, 0.2598], ["H", 0.6667, 0.6667, 0.2598], ["H", 0.6667, 0.1667, 0.2598], ["H", 0.8333, 0.5, 0.2598], ["H", 0.0, 0.8333, 0.2598], ["H", 1.0, 0.3333, 0.2598], ["O", 0.2517, 0.2021, 0.8472], ["O", 0.8332, 0.8058, 0.7706], ["Ta", 0.3032, 0.117, 0.6851], ["O", 0.4945, 0.9844, 0.9591], ["Ta", 0.8109, 0.9324, 0.8459], ["O", 0.3354, 0.7443, 0.8289], ["O", 0.2795, 0.1754, 0.9585], ["O", 0.5804, 0.5993, 0.8027], ["O", 0.9982, 0.5044, 0.6434], ["O", 0.3604, 0.0304, 0.9247], ["O", 0.8316, 0.2901, 0.9051], ["Ta", 0.7832, 0.113, 0.7305], ["O", 0.066, 0.9056, 0.9032], ["O", 0.1189, 0.7678, 0.799], ["Ta", 0.1359, 0.0349, 0.8689], ["O", 0.2264, 0.6289, 0.7055], ["O", 0.4439, 0.151, 0.7889], ["O", 0.6219, 0.383, 0.785], ["O", 0.0526, 0.3143, 0.6951], ["Ta", 0.1857, 0.532, 0.844], ["O", 0.0055, 0.0086, 0.9576], ["O", 0.4905, 0.8502, 0.6866], ["Ta", 0.2738, 0.7209, 0.7924], ["O", 0.1404, 0.534, 0.8033], ["O", 0.8357, 0.0142, 0.7574], ["O", 0.6778, 0.1542, 0.6945], ["Ta", 0.6564, 0.9826, 0.666], ["O", 0.8143, 0.6752, 0.9623], ["O", 0.5763, 0.5606, 0.7491], ["Ta", 0.1811, 0.9912, 0.9355], ["O", 0.3364, 0.6023, 0.8728], ["B", 0.8259, 0.9224, 0.7771], ["Ta", 0.0354, 0.749, 0.8336], ["Ta", 0.2147, 0.4569, 0.7098], ["O", 0.8889, 0.285, 0.741], ["O", 0.1937, 0.9209, 0.8507], ["Ta", 0.2961, 0.781, 0.6753], ["O", 0.8065, 0.9413, 0.8063], ["Ta", 0.684, 0.5251, 0.941], ["O", 0.4399, 0.4314, 0.8574], ["Ta", 0.8407, 0.0142, 0.943], ["O", 0.2703, 0.4253, 0.7457], ["Ta", 0.9046, 0.1998, 0.882], ["O", 0.1533, 0.8531, 0.9615], ["O", 0.2521, 0.4095, 0.8305], ["B", 0.3974, 0.5477, 0.6574], ["O", 0.3292, 0.4554, 0.915], ["O", 0.6876, 0.3417, 0.6485], ["O", 0.4769, 0.2872, 0.6888], ["O", 0.8539, 0.6696, 0.6438], ["Ta", 0.4438, 0.0642, 0.7538], ["B", 0.3144, 0.3447, 0.8446], ["O", 0.8268, 0.0411, 0.6943], ["O", 0.3368, 0.0987, 0.7289], ["Ta", 0.4312, 0.5152, 0.7726], ["O", 0.3859, 0.3325, 0.7893], ["O", 0.2265, 0.155, 0.9043], ["O", 0.1328, 0.5614, 0.9113], ["O", 0.3419, 0.6311, 0.6478], ["O", 0.0629, 0.6178, 0.8528], ["O", 0.5535, 0.0322, 0.6424], ["Ta", 0.0075, 0.1533, 0.6663], ["O", 0.5249, 0.5038, 0.9608], ["O", 0.6992, 0.8617, 0.9612], ["O", 0.9756, 0.4727, 0.9633], ["O", 0.8409, 0.1457, 0.6451], ["O", 0.1341, 0.296, 0.6426], ["Ta", 0.5239, 0.6007, 0.8799], ["O", 0.6696, 0.8531, 0.6436], ["O", 0.1656, 0.3443, 0.9648], ["O", 0.6195, 0.2904, 0.7375], ["O", 0.9874, 0.0845, 0.8651], ["B", 0.4192, 0.9543, 0.9348], ["O", 0.3348, 0.8808, 0.7656], ["O", 0.0325, 0.2248, 0.9156], ["O", 0.2648, 0.8102, 0.6371], ["B", 0.686, 0.3926, 0.757], ["O", 0.3257, 0.9565, 0.6867], ["Ta", 0.3349, 0.6532, 0.9207], ["O", 0.4835, 0.5181, 0.643], ["O", 0.0328, 0.3634, 0.8622], ["O", 0.8382, 0.1591, 0.9618], ["O", 0.676, 0.3675, 0.9584], ["O", 0.3982, 0.6697, 0.7749], ["Ta", 0.7399, 0.6182, 0.7835], ["O", 0.9547, 0.8733, 0.8474], ["O", 0.7702, 0.0797, 0.8535], ["O", 0.6011, 0.0426, 0.7465], ["Ta", 0.9321, 0.5924, 0.6668], ["O", 0.358, 0.4892, 0.6849], ["O", 0.7937, 0.0071, 0.9048], ["Ta", 0.9488, 0.4646, 0.9245], ["O", 0.3105, 0.1285, 0.6451], ["O", 0.8122, 0.4836, 0.6978], ["B", 0.4784, 0.288, 0.7888], ["O", 0.8487, 0.6396, 0.8164], ["O", 0.8604, 0.56, 0.9168], ["Ta", 0.2134, 0.2877, 0.9318], ["O", 0.6626, 0.7586, 0.8584], ["O", 0.992, 0.006, 0.644], ["O", 0.1427, 0.1279, 0.6915], ["O", 0.092, 0.7325, 0.6822], ["O", 0.3866, 0.841, 0.9176], ["O", 0.5245, 0.7077, 0.9117], ["Ta", 0.6567, 0.3104, 0.6883], ["O", 0.327, 0.6475, 0.9601], ["O", 0.7997, 0.5232, 0.756], ["O", 0.6216, 0.5366, 0.9023]]}, "definitions": "The barrier for holes is the channel's valence edge less the insulator's, and that for electrons is the insulator's conduction edge less the channel's. By our own rule, the glass's valence edge passes over one filled level for every 20 anions, which in oxides usually puts it 0.2 to 0.7 eV under the highest, and with nitrogen can put it further. Its conduction edge passes over up to as many empty levels that are spread over fewer than ten atoms.", "run_times": ["r²SCAN and HSE06 on the channel's crystal (4 atoms): 11 s on 16 vCPUs (Intel Xeon).", "melt, quench and vibrations of the glass with PET-MAD, 6 runs (99 atoms): 1,955 to 2,280 s each on 4 vCPUs (AMD EPYC).", "r²SCAN relaxation of the glass in the DFT code, 6 runs (99 atoms): 195 to 463 s each on 16 vCPUs (AMD EPYC).", "levels of the glass in the DFT code, once with HSE06 and twice with dielectric-dependent PBE0, 6 runs (99 atoms): 195 to 840 s each on 16 vCPUs (AMD EPYC, Intel Xeon).", "melt and quench of the insulator on the channel with PET-MAD, 10 runs (276 atoms): 813 to 1,658 s each on 16 vCPUs (AMD EPYC, Intel Xeon).", "r²SCAN relaxation of the stack in the DFT code, 10 runs (366 atoms): 414 to 846 s each on 16 vCPUs (Intel Xeon)."]}